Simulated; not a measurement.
{"formula": "NaCuSnS3", "space_group": "P2_1/m", "property": "refractive index and optical absorption", "method": {"name": "r²SCAN by independent particles, moved to HSE06's gap, without excitons, local fields, phonons or spin–orbit coupling", "program": "dft", "known_error": "In our tests on 54 crystals with direct gaps over 1.2 eV, it missed the refractive index measured below the gap by 3% on average, while Abbe numbers were about a quarter too high, and absorption near the edge was often only half the measured."}, "notes": ["The onsets share the error of HSE06's gap. In our tests on 80 compounds of Cu or Ag, HSE06 missed the measured gap by 0.35 eV on average, and was usually too narrow.", "Coordinates of k are in the reciprocal axes of the conventional cell.", "The remaining notes are on the crystal's structure and ground state.", "r²SCAN puts Cu's and Ag's filled d levels too high, so such a compound's gap is typically 0.6 to 1.1 eV too narrow, and can close."], "caution": "Some of these results are doubtful; see the notes after them.", "structure": {"cell": {"a": 7.217, "b": 3.809, "c": 9.841, "beta": 107.71}, "sites": [["Na", "2e", 0.165, 0.25, 0.1901], ["Cu", "2e", 0.903, 0.25, 0.4381], ["Sn", "2e", 0.3612, 0.25, 0.8263], ["S", "2e", 0.0065, 0.25, 0.681], ["S", "2e", 0.5704, 0.25, 0.325], ["S", "2e", 0.7119, 0.25, 1.0007]], "relaxed_in": "r²SCAN", "starting_structure": "a calculated one from the Alexandria database"}, "values": {"refractive_index_at_long_wavelengths": 2.74, "electronic_permittivity": 7.63, "refractive_index_at_589_nm": 3.06, "refractive_index_at_589_nm_by_polarisation": {"at 26° from a": 2.42, "along b": 2.78, "at 44° from c": 4.0}, "birefringence_at_long_wavelengths": 0.74, "birefringence_at_589_nm": 1.579, "abbe_number": null, "onset_of_direct_absorption_at_1_per_μm_eV": 0.88, "onset_above_band_gap_eV": 0.01, "onset_of_direct_absorption_at_10_per_μm_eV": 2.11, "direct_absorption_at_589_nm_per_μm": 10, "efficiency_of_an_ideal_solar_cell_0.5_μm_thick_by_direct_absorption_percent": 26.0}, "ground_state": {"method": "r²SCAN", "program": "dft", "energy_above_hull_meV_per_atom": 49, "magnetic_order": "none"}, "notes_on_the_results": {"notes": ["Every transition is moved up by 0.66 eV, which makes the least direct gap 0.88 eV, as in HSE06. That is also its band gap, to within 0.02 eV.", "The transition across r²SCAN's least direct gap, at the zone-boundary point k = (0, 0, 0.5), is weak: its Kane energy 2|p|²/m is 0.22 eV, as a mean over polarisations. The first transition at that point whose mean Kane energy is 1 eV or more lies 3.03 eV higher.", "Some polarisation reaches 1 per μm at 0.88 eV, and at 1.69 eV all of them do, a spread of 0.80 eV. The first polarisation lies along b and the last along b, 0° apart.", "Up to 8 eV, the mean ε₂, smoothed by 0.1 eV, has peaks of 2.8 at 1.0 eV, 6.4 at 2.6 eV and 10 at 6.9 eV.", "Light of 589 nm lies above the direct gap, so the index there is the real part of a complex one, which we haven't tested and which can change fast with the wavelength. The mean index doesn't rise from 656 nm to 486, where it is 2.96 and 2.84, so it has no Abbe number.", "The mean indices, the absorption, its onsets and the efficiency are from n and k averaged over the three principal polarisations, whose permittivities are the eigenvalues of the complex tensor. The electronic permittivity is the mean of those eigenvalues in the static limit, and so needn't be the mean index squared. At 589 nm the three polarisations have indices of 2.42, 2.78 and 4.00, and coefficients 4πk/λ of 4.1, 3.3 and 23 per μm. The onsets that are given for single polarisations are for linear ones, which needn't be these. Where the polarisations differ much, a real film or powder can be far from their mean, depending on its grains' size and orientation.", "Sunlight (AM1.5G) offers 52.1 mA/cm² above the band gap of 0.87 eV, of which a film 500 nm thick on a mirror, with no reflection at its front, absorbs 48.3. With only the radiative loss of a perfect absorber with that gap, a film's efficiency would be 26.0%. That is as uncertain as the absorption near the edge.", "The shift exceeds the gap that it corrects, so the strength of the absorption near the edge is uncertain."]}, "run_times": {"this_property": ["HSE06 single point with band energies, 2 runs (12 atoms, 70 k-points): 15 s (bands at 4 k-points) and 16 s (bands at 7 k-points) on 16 vCPUs (AMD EPYC).", "HSE06 single point (12 atoms, 70 k-points): 20 s on 16 vCPUs (Intel Xeon).", "r²SCAN single point with independent-particle optics (12 atoms, 120 k-points, 60-point k-mesh for the optics, 109 bands, k·p interpolation between the k-points): 70 s on 4 vCPUs (Intel Xeon).", "r²SCAN single point with independent-particle optics (12 atoms, 120 k-points, 1 k-point for the optics, 16 empty bands): 33 s on 4 vCPUs (Intel Xeon).", "Together these used 20 vCPU-minutes."]}}